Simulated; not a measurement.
{"formula": "Sr4Sn3VO12", "space_group": "Fmmm", "property": "Bader charges", "method": {"name": "r²SCAN+U (U = 1 eV on V), with Bader's analysis of the density", "program": "our DFT code", "known_error": "In our tests on over 100 crystals, our DFT code's and VASP's mean charges of an element differed by 0.01 e in the median, and by about 0.3 e at most, in perchlorates, where our DFT code's match a calculation with all the electrons."}, "notes": ["Sites are numbered by element in the order of the structure's list, and are given only where an element's atoms differ by 0.05 e or more.", "A Bader charge is not an oxidation state: in a salt it's usually smaller, and in an alloy it also counts how the atoms share the space.", "Our own script averages the atoms' charges, and gives any maximum of the density on a bond between two like atoms of a non-metal or metalloid to those atoms.", "The values leave out spin–orbit coupling.", "The remaining notes are on the crystal's structure and ground state.", "r²SCAN+U can choose the wrong magnetic order, or give one to a crystal that really has none.", "A U can give moments to a compound with one d electron that really has none, as it does the metal SrVO₃, and VO₂, whose ions really pair.", "With a U, an order of the d orbitals can distort a crystal far more than it really does."], "caution": "The crystal's structure or ground state is in some doubt; see the notes after the results.", "values": {"mean_charges_e": {"Sr": 1.64, "Sn": 2.63, "V": 2.25, "O": -1.39}, "charges_of_unlike_sites_e": {"O1": -1.42, "O2": -1.37, "O3": -1.35, "O4": -1.42}, "mean_basin_volumes_Å3": {"Sr": 16.4, "Sn": 9.1, "V": 6.8, "O": 13.2}}, "structure": {"cell": {"a": 8.051, "b": 11.305, "c": 11.353}, "sites": [["Sr", "8d", 0.25, 0, 0.25], ["Sr", "8e", 0.25, 0.25, 0], ["Sn", "4a", 0, 0, 0], ["Sn", "8c", 0, 0.25, 0.25], ["V", "4b", 0, 0, 0.5], ["O", "8f", 0.25, 0.25, 0.25], ["O", "8g", 0.2548, 0, 0], ["O", "16m", 0, 0.1199, 0.3782], ["O", "16m", 0, 0.1257, 0.125]], "relaxed_in": "r²SCAN+U (U = 1 eV on V)", "starting_structure": "a calculated one from the Alexandria database"}, "ground_state": {"method": "r²SCAN+U", "program": "our DFT code", "energy_above_hull_meV_per_atom": 54, "magnetic_order": "ferromagnetic", "kind_of_order_is_decided_in_this_method": false}, "notes_on_the_results": {"notes": ["The remaining notes are on the crystal's structure and ground state.", "The crystal's structure is within 0.1 Å of space group Im-3m.", "The crystal's relaxation began in space group Im-3m with 20 atoms in the primitive cell, and didn't keep that symmetry.", "The magnetic order is undecided, since the lowest states are too close to rank with confidence.", "The gap depends on the order: in r²SCAN+U and on the same k-points, another state, with opposed spins and no net moment, has a gap that is 0.15 eV wider."]}, "run_times": {"this_property": ["Our DFT code, r²SCAN+U single point with Bader charges (20 atoms, 6×6×6 k-mesh, spin-polarised): 37 s on 16 vCPUs (Intel Xeon)."]}}